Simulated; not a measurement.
{"formula": "CrHfN2", "space_group": "I4_1/amd", "property": "orbital make-up of the electronic states", "method": {"name": "r²SCAN, with Löwdin's projections of the states", "program": "our DFT code", "known_error": "In our tests on 61 crystals, our DFT code and VASP agreed within 0.05 eV on a centre and 1 point on a share nine times in ten, but another choice of orbitals often changes a share by 10 to 60% of itself, and typically moves a centre by 0.1 eV, or by 0.3 for an early metal's d and 0.7 for a metal's p."}, "notes": ["Our DFT code projects the states on free atoms' orbitals, made orthogonal by Löwdin's method, and our own script averages over energy, so counts and shares are approximate.", "A shell's centre is the mean energy of the middle 80% of its filled states, over all its element's atoms, and its marks are the means around their 10% and 90% points. Its count includes its share of the bonds, so a formally empty shell has one too.", "What a shell has below the lowest energy that is counted, as in the 2s bands of N, O and F, is left out, so its count can be short.", "Energies are from the Fermi level, and states are counted down to −12 eV. A shell may have gaps between its marks, so its centre is a mean and needn't be a level. Weight in a distant band can pull a mark far out, and the centre too.", "Densities of states are of both spins, and are converged to about 5%, except beside narrow peaks and in dips. Those at the Fermi level are averaged over about 0.1 eV, so beside a steep edge they take in its tail.", "The rest of the states lies in shells that aren't named, such as most elements' outer s, or in no orbital, as between the atoms. Most metals' empty p shells aren't projected on, so their neighbours' counts and shares take in part of that weight.", "These states are calculated without spin–orbit coupling, which would split Hf 5d.", "The remaining notes are on the crystal's structure and ground state.", "r²SCAN can give a metal moments that are too large, or that the real one lacks, and can choose the wrong order.", "r²SCAN puts the magnetic metals Cr, Fe and Co too low in energy beside many of their compounds, so this crystal's energy above the hull may be too high."], "structure": {"origin_choice": 2, "cell": {"a": 4.419, "c": 8.648}, "sites": [["Cr", "4a", 0, 0.75, 0.125], ["Hf", "4b", 0, 0.25, 0.375], ["N", "8e", 0, 0.25, 0.1204]], "relaxed_in": "r²SCAN", "starting_structure": "a calculated one from the Alexandria database"}, "values": {"filled_shells": {"Cr 3d": {"electrons_per_atom": 4.5, "centre_eV": -3.14, "lower_mark_eV": -6.2, "upper_mark_eV": -1.0}, "Hf 5d": {"electrons_per_atom": 2.2, "centre_eV": -5.34, "lower_mark_eV": -7.6, "upper_mark_eV": -1.3}, "N 2p": {"electrons_per_atom": 4.2, "centre_eV": -5.48, "lower_mark_eV": -7.3, "upper_mark_eV": -3.1}}, "states_at_the_fermi_level_per_eV_per_atom": 0.3, "mean_states_per_eV_per_atom_in_ranges_from_the_fermi_level": {"−1.5 to 0 eV": 0.19, "−0.3 to 0 eV": 0.28, "0 to 0.3 eV": 0.28, "0 to 1.5 eV": 0.44}, "shares_at_the_fermi_level_percent": {"Cr 3d": 57, "Hf 5d": 22, "N 2p": 13, "the rest": 8}, "states_at_the_fermi_level_per_eV_per_atom_of_its_element": {"Cr 3d": 0.69, "Hf 5d": 0.27, "N 2p": 0.079}}, "ground_state": {"method": "r²SCAN", "program": "our DFT code", "energy_above_hull_meV_per_atom": 38, "magnetic_order": "ferromagnetic"}, "notes_on_the_results": {"notes": ["Within 1.5 eV of the Fermi level the density of states, per eV and atom and averaged over about 0.1 eV, is highest (0.63) at +1.05 eV. Within 1.5 eV of the Fermi level it is lowest (0.070) at −1.10 eV."]}, "run_times": {"this_property": ["Our DFT code, r²SCAN single point with density of states, 2 runs (8 atoms, 17×17×17 k-mesh for the density of states, spin-polarised): 29 s (9×9×9 k-mesh) and 50 s (14×14×14 k-mesh) on 16 vCPUs (AMD EPYC)."]}}